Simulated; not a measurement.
{"formula": "Tl3YSn2Se6", "space_group": "C2/m", "property": "relaxed structure and formation energy", "method": {"name": "r²SCAN+rVV10", "program": "our DFT code"}, "notes": ["A learned potential took the relaxation's first steps, and DFT finished it. No distortion of lower symmetry was looked for, except any that an order of spins or orbitals brings, so the crystal may be unstable against one.", "The values with spin–orbit coupling rest on a further run, with no atom moved. All the others leave it out. In our tests on six compounds, our DFT code and VASP differed by 0.01 eV per atom on average in the coupling's effect on the formation energy.", "The hull is built from a list of measured and predicted phases of these elements, in the same method. Most of those were relaxed by a learned potential and then loosely by DFT, which in a few left the potential's cell as it was.", "In our tests the cohesive energies of 22 transition metals missed by 0.4 eV per atom on average, and a compound carries its elements' errors in proportion.", "Without spin–orbit coupling, which lowers free atoms of Tl, Pb, Bi and Po, the cohesive energy is too high.", "The states at the Fermi level are averaged over about 0.1 eV.", "A label such as Tl1 counts that element's sites, in the structure's order.", "Our list of phases has no other structure of this formula, so none was compared."], "values": {"formation_energy_eV_per_atom": -0.817, "energy_above_hull_meV_per_atom": 40, "cohesive_energy_eV_per_atom": 3.7, "band_gap_eV": 0.0, "states_at_fermi_level_per_eV_per_atom": 0.5, "unenhanced_sommerfeld_coefficient_mJ_per_K2_per_mol_of_atoms": 1.19, "density_g_per_cm3": 7.01, "volume_Å3_per_atom": 27.9, "magnetic_order": "none", "formation_energy_with_spin_orbit_eV_per_atom": -0.781, "band_gap_with_spin_orbit_eV": 0.0, "states_at_fermi_level_with_spin_orbit_per_eV_per_atom": 0.49, "dimensions_of_bonding": 3, "is_polar": false, "nearest_neighbours_Å": {"Sn–Se": 2.84, "Y–Se": 2.86, "Tl–Se": 3.25}, "neighbours": {"Tl1": "6 Se (4 at 3.25 and 2 at 3.26 Å) [TlSe₆ octahedron, angles 77 to 103°]", "Tl2": "6 Se (2 at 3.25, 2 at 3.26 and 2 at 3.27 Å) [TlSe₆ octahedron, angles 78 to 103°]", "Y": "6 Se (2 at 2.86 and 4 at 2.87 Å) [YSe₆ octahedron]", "Sn": "6 Se (2 at 2.84, 2 at 2.85 and 2 at 2.86 Å) [SnSe₆ octahedron]", "Se1": "2 Sn at 2.84 Å, 1 Y at 2.86 Å and 3 Tl (1 at 3.26 and 2 at 3.27 Å)", "Se2": "2 Sn at 2.85 and 2.86 Å, 1 Y at 2.87 Å and 3 Tl (2 at 3.25 and 1 at 3.26 Å)"}, "lowest_mixture_of_other_formulas": [{"formula": "Tl2SnSe3", "space_group": "Pnma", "share_of_atoms": 0.5, "formation_energy_eV_per_atom": -0.482, "structure_is_from": "the Materials Project"}, {"formula": "TlYSe2", "space_group": "R-3m", "share_of_atoms": 0.333, "formation_energy_eV_per_atom": -1.608, "structure_is_from": "the Materials Project"}, {"formula": "SnSe", "space_group": "Pnma", "share_of_atoms": 0.167, "formation_energy_eV_per_atom": -0.478, "structure_is_from": "the Materials Project"}], "energy_above_that_mixture_meV_per_atom": 40}, "structure": {"cell": {"a": 7.084, "b": 12.354, "c": 8.016, "beta": 107.32}, "sites": [["Tl", "2a", 0, 0, 0], ["Tl", "4g", 0, 0.3345, 0], ["Y", "2d", 0, 0.5, 0.5], ["Sn", "4h", 0, 0.1671, 0.5], ["Se", "4i", 0.2319, 0, 0.7047], ["Se", "8j", 0.2385, 0.3329, 0.7094]], "relaxed_in": "r²SCAN+rVV10", "before_relaxation": {"source": "a calculated one from the Alexandria database", "space_group": "C2/m", "cell": {"a": 7.245, "b": 12.604, "c": 8.032, "beta": 107.49}, "sites": [["Tl", "2a", 0, 0, 0], ["Tl", "4g", 0, 0.3353, 0], ["Y", "2d", 0, 0.5, 0.5], ["Sn", "4h", 0, 0.1669, 0.5], ["Se", "4i", 0.2341, 0, 0.7046], ["Se", "8j", 0.2362, 0.3337, 0.7082]]}}, "notes_on_the_results": {"notes": ["Through its 6 Se, each Tl shares edges with 6 Tl, 2 Y and 4 Sn, and corners with 2 Y and 4 Sn. Through its 6 Se, Y shares edges with 6 Tl and 6 Sn, and corners with 6 Tl. Through its 6 Se, Sn shares edges with 6 Tl, 3 Y and 3 Sn, and corners with 6 Tl.", "The formation energy is relative to hcp Tl, hcp Y (ferromagnetic in r²SCAN+rVV10, unlike the real metal; the moments lower that metal by about 40 meV per Y atom), grey Sn and trigonal Se.", "No lower state came from starting with parallel or opposed spins."], "on_the_method": {"known_error": "On compounds with a large volume per atom in our tests, it missed measured formation enthalpies by 0.06 eV per atom and volumes by 1.7% on average. Its competing phases and elements may have used any of our builds. Put on one zero, their energies agreed within 0.13 meV per atom in nine of ten, but about one magnetic run in fifty ended in another state."}}, "run_times": {"relaxation_and_ground_state": ["The learned potential PET-MAD, first guess at the structure, which DFT may not use (12 atoms): 16 s on 4 vCPUs (AMD EPYC).", "Our DFT code, r²SCAN+rVV10 single point (12 atoms, 30 k-points, spin-polarised): 32 s on 4 vCPUs (Intel Xeon).", "Our DFT code, r²SCAN+rVV10 single point, 11 runs (light settings): from 7 s (12 atoms, 100 k-points) to 49 s (24 atoms, 48 k-points, spin-polarised) on 16 vCPUs (Intel Xeon), summing to 4.2 min.", "Our DFT code, r²SCAN+rVV10 relaxation, 2 runs (12 atoms): 26 s (108 k-points, 6 steps) and 31 s (294 k-points, 4 steps) on 16 vCPUs (Intel Xeon).", "Our DFT code, r²SCAN+rVV10 single point with band energies (12 atoms, 180 k-points, bands at 205 k-points): 27 s on 16 vCPUs (Intel Xeon).", "Our DFT code, r²SCAN+rVV10 single point with density of states (12 atoms, 4×4×4 k-mesh, 8×8×8 k-mesh for the density of states): 13 s on 16 vCPUs (Intel Xeon).", "Our DFT code, r²SCAN+rVV10+SOC single point with density of states (12 atoms, 4×4×4 k-mesh, 8×8×8 k-mesh for the density of states): 78 s on 16 vCPUs (Intel Xeon).", "Together these used 2.0 vCPU-hours."]}}